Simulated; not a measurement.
{"formula": "NbPdCu2", "space_group": "Pmmn", "property": "orbital make-up of the electronic states", "method": {"name": "r²SCAN, with Löwdin's projections of the states", "program": "our DFT code", "known_error": "In our tests on 61 crystals, our DFT code and VASP agreed within 0.05 eV on a centre and 1 point on a share nine times in ten, but another choice of orbitals often changes a share by 10 to 60% of itself, and typically moves a centre by 0.1 eV, or by 0.3 for an early metal's d and 0.7 for a metal's p."}, "notes": ["Our DFT code projects the states on free atoms' orbitals, made orthogonal by Löwdin's method, and our own script averages over energy, so counts and shares are approximate.", "A shell's centre is the mean energy of the middle 80% of its filled states, over all its element's atoms, and its marks are the means around their 10% and 90% points. Its count includes its share of the bonds, so a formally empty shell has one too.", "Energies are from the Fermi level, and states are counted down to −12 eV, or −17 for Nb 4d. A shell may have gaps between its marks, so its centre is a mean and needn't be a level. Weight in a distant band can pull a mark far out, and the centre too.", "Densities of states are of both spins, and are converged to about 5%, except beside narrow peaks and in dips. Those at the Fermi level are averaged over about 0.1 eV, so beside a steep edge they take in its tail.", "The rest of the states lies in shells that aren't named, such as most elements' outer s, or in no orbital, as between the atoms. Most metals' empty p shells aren't projected on, so their neighbours' counts and shares take in part of that weight."], "values": {"filled_shells": {"Nb 4d": {"electrons_per_atom": 4.4, "centre_eV": -2.68, "lower_mark_eV": -5.5, "upper_mark_eV": -0.3}, "Pd 4d": {"electrons_per_atom": 9.2, "centre_eV": -3.88, "lower_mark_eV": -5.4, "upper_mark_eV": -1.9}, "Cu 3d": {"electrons_per_atom": 9.7, "centre_eV": -3.26, "lower_mark_eV": -4.7, "upper_mark_eV": -2.1}}, "states_at_the_fermi_level_per_eV_per_atom": 0.55, "mean_states_per_eV_per_atom_in_ranges_from_the_fermi_level": {"−1.5 to 0 eV": 0.58, "−0.3 to 0 eV": 0.65, "0 to 0.3 eV": 0.46, "0 to 1.5 eV": 0.74}, "shares_at_the_fermi_level_percent": {"Nb 4d": 59, "Cu 3d": 11, "Pd 4d": 10, "the rest": 20}, "states_at_the_fermi_level_per_eV_per_atom_of_its_element": {"Nb 4d": 1.29, "Pd 4d": 0.23, "Cu 3d": 0.12}}, "structure": {"origin_choice": 2, "cell": {"a": 4.422, "b": 5.556, "c": 4.537}, "sites": [["Nb", "2a", 0.25, 0.25, 0.1595], ["Pd", "2b", 0.25, 0.75, 0.1693], ["Cu", "4e", 0.25, 0.5019, 0.6582]], "relaxed_in": "r²SCAN", "starting_structure": "a calculated one from the Open Quantum Materials Database"}, "ground_state": {"method": "r²SCAN", "program": "our DFT code", "energy_above_hull_meV_per_atom": 75, "magnetic_order": "none"}, "notes_on_the_results": {"notes": ["Within 1.5 eV of the Fermi level the density of states, per eV and atom and averaged over about 0.1 eV, is highest (1.39) at +1.30 eV. Within 1.5 eV of the Fermi level it is lowest (0.24) at +0.50 eV."]}, "run_times": {"this_property": ["Our DFT code, r²SCAN single point with density of states (8 atoms, 448 k-points, 2,700-point k-mesh for the density of states): 18 s on 16 vCPUs (AMD EPYC)."]}}